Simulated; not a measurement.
{"formula": "BaCrO4", "space_group": "Pnma", "property": "an insulator's quasiparticle gap, as photoemission measures it", "method": {"name": "G₀W₀, starting from the crystal as relaxed in r²SCAN", "program": "dft", "settings": {"start": "r²SCAN"}, "as_run": ["G₀W₀ from r²SCAN, by the DFT code, on the structure that r²SCAN relaxed in the DFT code, with the screening's full dependence on frequency and without spin–orbit coupling or phonons."], "by_quantity": ["band gap, least direct gap: G₀W₀ from r²SCAN"], "in_general": "One step of many-body perturbation theory corrects a starting functional's band edges for screened exchange and correlation. Excitons, phonons and spin–orbit coupling, which usually lower absorption edges, are left out. Started from r²SCAN it averaged 0.1 eV above 24 simple solids' measured gaps, and started from HSE06 0.3, scattering by 0.2. Those tests extrapolated the basis, where this calculation takes the DFT code's correction for it, and their errors needn't hold where compact d or f levels form a band edge. The DFT code calculates the quasiparticle levels. Our own scripts extrapolate them in k-points, apply the DFT code's correction for the incomplete basis, interpolate the corrections onto the crystal's denser bands, and for heavy atoms may estimate spin–orbit coupling from its effect in r²SCAN."}, "notes": ["G₀W₀ from r²SCAN, by the DFT code, on the structure that r²SCAN relaxed in the DFT code, with the screening's full dependence on frequency and without spin–orbit coupling or phonons."], "caution": "Some of these results are doubtful; see the notes after them.", "structure": {"cell": {"a": 9.102, "b": 5.534, "c": 7.337}, "sites": [["Ba", "4c", 0.1836, 0.25, 0.1556], ["Cr", "4c", 0.058, 0.25, 0.6939], ["O", "4c", 0.1822, 0.25, 0.5334], ["O", "4c", 0.3907, 0.25, 0.8856], ["O", "8d", 0.0816, 0.0091, 0.8222]], "relaxed_in": "r²SCAN", "starting_structure": "a calculated one from the Materials Project"}, "values": {"band_gap_by_G₀W₀_from_r²SCAN_in_eV": 5.07, "least_direct_gap_by_G₀W₀_from_r²SCAN_in_eV": 5.1, "excess_of_the_least_direct_gap_over_the_band_gap_by_G₀W₀_from_r²SCAN_in_eV": 0.03}, "notes_on_the_results": {"notes": ["Band gap by G₀W₀: 5.07 eV, indirect, from the zone-boundary point k = (0.5, 0, 0.5) to Γ. The least direct gap is 5.10 eV, at Γ. Other k-points, in another valley or along a flat band, lie so near an edge in energy that whether the gap is direct is too close to tell. Taken at face value, the valence band is 0.01 eV lower at a point near k = (0, 0, 0.33) than at the zone-boundary point k = (0.5, 0, 0.5), and the conduction band is 0.03 eV higher at a point near k = (0, 0, 0.33) than at Γ. Here k is in the reciprocal axes of the conventional cell.", "In r²SCAN, G₀W₀'s two edge states lie 3.24 eV apart. With bare exact exchange in place of r²SCAN's exchange and correlation they would lie 14.6 eV apart, so screening takes back 9.5 eV. The quasiparticles' weights Z are 0.74 at the top and 0.75 at the bottom.", "Convergence: 16 k-points, with the screening and the empty bands cut off at 100 eV, give an unconverged 5.55 eV between the final edge states. Extrapolating the mesh, from 8 and 16 points, changes that by −0.01 eV. The DFT code's own correction for the incomplete basis, taken from two further runs on that finer mesh, one without it and one with it and with the program's own choice of bands and screening cutoff, changes those states' separation by −0.47 eV. The numerical error is about ±0.25 eV, mostly from the basis. That error's share from the basis isn't measured for this crystal, but is taken as 40% of the correction, and at least 0.25 eV.", "The compact d levels of Cr converge very slowly with the basis in GW, so where they form a band edge, the gap rests on the DFT code's correction for that basis, and may be off by a few tenths of an eV. But its accuracy isn't established for Cr, where the error may be larger. Spin–orbit coupling changes r²SCAN's gap by under 0.02 eV."], "on_the_method": {"caveats": ["The compact d levels of Cr converge very slowly with the basis in GW, so where they form a band edge, the gap rests on the DFT code's correction for that basis, and may be off by a few tenths of an eV. But its accuracy isn't established for Cr, where the error may be larger.", "The numerical error is about ±0.25 eV, mostly from the basis. That error's share from the basis isn't measured for this crystal, but is taken as 40% of the correction, and at least 0.25 eV."], "uncertainty_of_the_calculation": {"band gap": "0.25 eV"}}}, "run_times": {"this_calculation": ["G₀W₀@r²SCAN quasiparticle energies with their ground state (24 atoms, 8 k-points, 935 bands, 100 eV screening cutoff): 15 min on 4 vCPUs (Intel Xeon).", "G₀W₀@r²SCAN quasiparticle energies with their ground state (24 atoms, 16 k-points, 935 bands, 100 eV screening cutoff): 7.8 min on 16 vCPUs (AMD EPYC).", "G₀W₀@r²SCAN quasiparticle energies without the basis correction, with their ground state (24 atoms, 16 k-points, 935 bands, 100 eV screening cutoff): 1.9 min on 16 vCPUs (Intel Xeon).", "G₀W₀@r²SCAN quasiparticle energies with the basis correction, with their ground state (24 atoms, 16 k-points, 601 bands, 101 eV screening cutoff): 1.7 min on 16 vCPUs (Intel Xeon).", "r²SCAN single point with band energies, 2 runs (24 atoms, 24 k-points): 22 s (bands at 1 k-point) and 27 s (bands at 2 k-points) on 4 vCPUs (Intel Xeon).", "r²SCAN+SOC single point with band energies (24 atoms, 24 k-points, with a search for the band edges over many further k-points): 7.4 min on 16 vCPUs (AMD EPYC).", "Together these used 6.0 vCPU-hours."]}}